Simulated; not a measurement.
{"material": "amorphous Al₀.₈Nb₀.₂O₁.₇ on 4H-SiC", "family": "amorphous insulators on GaN and silicon carbide", "design": {"channel": "4H-SiC", "host": "Al", "guest": "Nb", "share": 0.2, "nitrogen": 0}, "what": "one periodic stack of amorphous Al₀.₈Nb₀.₂O₁.₇ and 4H-SiC(0001), with two interfaces", "formula": "Al32Nb8C120H24O80Si120", "method": "Quenched from the melt with the learned potential PET-MAD, and partly relaxed in r²SCAN with the channel's inner planes held. The barriers use this stack's line-up, HSE06 edges for the channel, and dielectric-dependent PBE0 edges for the vibrating glass. The channel is two mirrored halves, whose backs are capped with hydrogen and face each other across a gap.", "check_against_measurements": {"summary": "Barriers for holes were compared with 18 photoemission values from three groups, mostly of simple oxides on GaN. A change of insulator within one group's values was 0.63 eV off, against 1.03 eV for predicting no change, but among the metal oxides alone it was hardly better than predicting no change. Barriers for electrons failed the same check (1.6 eV off, no better than no change), and oxynitrides, the interface's own dipole and the other properties are unchecked.", "properties": {"barrier for holes": {"bar": "missed, with an error in a change of 0.63 eV, where 0.5 was allowed and predicting no change gives 1.03", "least_change_taken_as_resolved": "0.65 eV"}}, "failed": {"barrier for electrons": "an error in a change of 1.63 eV, against a bar of 0.50 and 1.60 for predicting no change"}}, "known_limit": "Against 12 measured cases on GaN and SiC, ten of this method's conduction edges were within about 0.8 eV, as often high as low. MgO's was about 3 eV too low, and that of an oxide of Al and Ti 1.5 eV too high. So a change in the barrier for electrons between insulators was no better than predicting none.", "caveats": ["By our own rule, a cell is partly crystallised if its cations' strongest Bragg peak is over half a perfect crystal's. Glassy ones have 0.15 to 0.4 of it, and some lie between.", "The hybrid's gaps of these glasses can miss those of real films by about 2 eV either way. Silica's is 9.9 eV against a measured 8.9 (Afanas'ev and Stesmans, 2000), and MgO's barriers on GaN are 2.3 eV for holes and 0.1 for electrons, against a measured 1.2 and 2.8 (Supardan and colleagues, 2019)."], "against_photoemission": "This very pair wasn't compared. In the check's Al₂O₃ on 4H-SiC, the insulator's conduction edge over the channel's valence edge is 0.82 eV below one group's measured value, and the barrier for holes is 0.71 eV above one group's measured value. This design may miss by another amount.", "quench_ps": 13.8, "partly_crystallised": false, "strongest_bragg_peak_of_the_cations": 0.211, "barriers_ev": {"electrons": 0.181, "holes": 3.352}, "r2scan_gap_at_one_k_point_ev": 1.236, "largest_force_left_ev_angstrom": 0.026, "structure_from_learned_potential": {"lattice_angstrom": [[9.228, 5.328, 0.0], [-9.228, 5.328, 0.0], [0.0, 0.0, 44.634]], "sites_fractional": [["Si", 0.0009, 0.5037, 0.6138], ["Si", 0.1658, 0.8406, 0.615], ["Si", 0.0033, 0.0034, 0.6146], ["Si", 0.1666, 0.3342, 0.6132], ["Si", 0.3362, 0.6717, 0.6149], ["Si", 0.3353, 0.1693, 0.6133], ["Si", 0.4976, 0.5013, 0.6121], ["Si", 0.6626, 0.8343, 0.6158], ["Si", 0.5006, 0.0042, 0.6134], ["Si", 0.6684, 0.3374, 0.6127], ["Si", 0.8304, 0.6771, 0.617], ["Si", 0.8363, 0.1696, 0.6146], ["C", 0.1678, 0.6717, 0.6014], ["C", 0.3339, 0.0032, 0.5994], ["C", 0.1677, 0.1686, 0.5994], ["C", 0.3311, 0.5019, 0.5995], ["C", 0.5011, 0.8372, 0.5999], ["C", 0.5009, 0.3353, 0.5994], ["C", 0.6638, 0.6693, 0.6003], ["C", 0.8333, 0.9998, 0.6013], ["C", 0.67, 0.171, 0.6], ["C", 0.8345, 0.5079, 0.6014], ["C", 0.9982, 0.8362, 0.6003], ["C", 0.0013, 0.337, 0.5998], ["Si", 0.167, 0.6679, 0.5583], ["Si", 0.333, 0.0002, 0.5575], ["Si", 0.1665, 0.1665, 0.5574], ["Si", 0.3326, 0.5005, 0.5574], ["Si", 0.5004, 0.8338, 0.5579], ["Si", 0.5, 0.3333, 0.5572], ["Si", 0.6666, 0.6677, 0.558], ["Si", 0.833, 0.9993, 0.5583], ["Si", 0.6675, 0.1673, 0.5577], ["Si", 0.8338, 0.5022, 0.5582], ["Si", 0.9993, 0.8337, 0.5581], ["Si", 0.0003, 0.334, 0.5576], ["C", 0.1667, 0.5, 0.5436], ["C", 0.3333, 0.8333, 0.5436], ["C", 0.1667, 1.0, 0.5436], ["C", 0.3333, 0.3333, 0.5436], ["C", 0.5, 0.6667, 0.5436], ["C", 0.5, 0.1667, 0.5436], ["C", 0.6667, 0.5, 0.5436], ["C", 0.8333, 0.8333, 0.5436], ["C", 0.6667, 1.0, 0.5436], ["C", 0.8333, 0.3333, 0.5436], ["C", 0.0, 0.6667, 0.5436], ["C", 0.0, 0.1667, 0.5436], ["Si", 0.1667, 0.5, 0.5011], ["Si", 0.3333, 0.8333, 0.5011], ["Si", 0.1667, 1.0, 0.5011], ["Si", 0.3333, 0.3333, 0.5011], ["Si", 0.5, 0.6667, 0.5011], ["Si", 0.5, 0.1667, 0.5011], ["Si", 0.6667, 0.5, 0.5011], ["Si", 0.8333, 0.8333, 0.5011], ["Si", 0.6667, 1.0, 0.5011], ["Si", 0.8333, 0.3333, 0.5011], ["Si", 0.0, 0.6667, 0.5011], ["Si", 0.0, 0.1667, 0.5011], ["C", 0.1667, 0.6667, 0.487], ["C", 0.3333, 0.0, 0.487], ["C", 0.1667, 0.1667, 0.487], ["C", 0.3333, 0.5, 0.487], ["C", 0.5, 0.8333, 0.487], ["C", 0.5, 0.3333, 0.487], ["C", 0.6667, 0.6667, 0.487], ["C", 0.8333, 0.0, 0.487], ["C", 0.6667, 0.1667, 0.487], ["C", 0.8333, 0.5, 0.487], ["C", 0.0, 0.8333, 0.487], ["C", 0.0, 0.3333, 0.487], ["Si", 0.1667, 0.6667, 0.4447], ["Si", 0.3333, 0.0, 0.4447], ["Si", 0.1667, 0.1667, 0.4447], ["Si", 0.3333, 0.5, 0.4447], ["Si", 0.5, 0.8333, 0.4447], ["Si", 0.5, 0.3333, 0.4447], ["Si", 0.6667, 0.6667, 0.4447], ["Si", 0.8333, 0.0, 0.4447], ["Si", 0.6667, 0.1667, 0.4447], ["Si", 0.8333, 0.5, 0.4447], ["Si", 0.0, 0.8333, 0.4447], ["Si", 0.0, 0.3333, 0.4447], ["C", 1.0, 0.5, 0.4308], ["C", 0.1667, 0.8333, 0.4308], ["C", 0.0, 0.0, 0.4308], ["C", 0.1667, 0.3333, 0.4308], ["C", 0.3333, 0.6667, 0.4308], ["C", 0.3333, 0.1667, 0.4308], ["C", 0.5, 0.5, 0.4308], ["C", 0.6667, 0.8333, 0.4308], ["C", 0.5, 1.0, 0.4308], ["C", 0.6667, 0.3333, 0.4308], ["C", 0.8333, 0.6667, 0.4308], ["C", 0.8333, 0.1667, 0.4308], ["Si", 1.0, 0.5, 0.3883], ["Si", 0.1667, 0.8333, 0.3883], ["Si", 0.0, 0.0, 0.3883], ["Si", 0.1667, 0.3333, 0.3883], ["Si", 0.3333, 0.6667, 0.3883], ["Si", 0.3333, 0.1667, 0.3883], ["Si", 0.5, 0.5, 0.3883], ["Si", 0.6667, 0.8333, 0.3883], ["Si", 0.5, 1.0, 0.3883], ["Si", 0.6667, 0.3333, 0.3883], ["Si", 0.8333, 0.6667, 0.3883], ["Si", 0.8333, 0.1667, 0.3883], ["C", 0.1667, 0.6667, 0.3742], ["C", 0.3333, 0.0, 0.3742], ["C", 0.1667, 0.1667, 0.3742], ["C", 0.3333, 0.5, 0.3742], ["C", 0.5, 0.8333, 0.3742], ["C", 0.5, 0.3333, 0.3742], ["C", 0.6667, 0.6667, 0.3742], ["C", 0.8333, 0.0, 0.3742], ["C", 0.6667, 0.1667, 0.3742], ["C", 0.8333, 0.5, 0.3742], ["C", 0.0, 0.8333, 0.3742], ["C", 0.0, 0.3333, 0.3742], ["H", 0.1667, 0.6667, 0.3502], ["H", 0.3333, 0.0, 0.3502], ["H", 0.1667, 0.1667, 0.3502], ["H", 0.3333, 0.5, 0.3502], ["H", 0.5, 0.8333, 0.3502], ["H", 0.5, 0.3333, 0.3502], ["H", 0.6667, 0.6667, 0.3502], ["H", 0.8333, 0.0, 0.3502], ["H", 0.6667, 0.1667, 0.3502], ["H", 0.8333, 0.5, 0.3502], ["H", 0.0, 0.8333, 0.3502], ["H", 0.0, 0.3333, 0.3502], ["Si", 0.9988, 0.5009, 0.0016], ["Si", 0.1686, 0.8388, 0.9999], ["Si", 0.0038, 0.0136, 0.9997], ["Si", 0.1653, 0.3389, 0.0013], ["Si", 0.3333, 0.6731, 0.999], ["Si", 0.3326, 0.1716, 0.9991], ["Si", 0.4945, 0.5024, 0.9985], ["Si", 0.6643, 0.8347, 0.0006], ["Si", 0.5013, 0.0047, 0.0013], ["Si", 0.6706, 0.3455, 0.9981], ["Si", 0.8387, 0.6721, 0.9987], ["Si", 0.8312, 0.1685, 0.9999], ["C", 0.1665, 0.6706, 0.0137], ["C", 0.3342, 0.0044, 0.0139], ["C", 0.1698, 0.1749, 0.0151], ["C", 0.3311, 0.5063, 0.0142], ["C", 0.4981, 0.8361, 0.0149], ["C", 0.5003, 0.3376, 0.0129], ["C", 0.6673, 0.6679, 0.0126], ["C", 0.8323, 0.0034, 0.0141], ["C", 0.6674, 0.1733, 0.0132], ["C", 0.8357, 0.5061, 0.0149], ["C", 0.0028, 0.8421, 0.0128], ["C", 0.9969, 0.3332, 0.0147], ["Si", 0.1669, 0.6676, 0.0563], ["Si", 0.3334, 0.0009, 0.0563], ["Si", 0.1675, 0.1683, 0.0566], ["Si", 0.3332, 0.5013, 0.0563], ["Si", 0.4993, 0.8332, 0.0566], ["Si", 0.5002, 0.3343, 0.0555], ["Si", 0.6669, 0.6664, 0.0556], ["Si", 0.8332, 0.0007, 0.0563], ["Si", 0.667, 0.1682, 0.056], ["Si", 0.8333, 0.501, 0.0565], ["Si", 0.0004, 0.8348, 0.0558], ["Si", 0.9991, 0.3326, 0.0568], ["C", 0.1667, 0.5, 0.0704], ["C", 0.3333, 0.8333, 0.0704], ["C", 0.1667, 1.0, 0.0704], ["C", 0.3333, 0.3333, 0.0704], ["C", 0.5, 0.6667, 0.0704], ["C", 0.5, 0.1667, 0.0704], ["C", 0.6667, 0.5, 0.0704], ["C", 0.8333, 0.8333, 0.0704], ["C", 0.6667, 1.0, 0.0704], ["C", 0.8333, 0.3333, 0.0704], ["C", 0.0, 0.6667, 0.0704], ["C", 0.0, 0.1667, 0.0704], ["Si", 0.1667, 0.5, 0.1128], ["Si", 0.3333, 0.8333, 0.1128], ["Si", 0.1667, 1.0, 0.1128], ["Si", 0.3333, 0.3333, 0.1128], ["Si", 0.5, 0.6667, 0.1128], ["Si", 0.5, 0.1667, 0.1128], ["Si", 0.6667, 0.5, 0.1128], ["Si", 0.8333, 0.8333, 0.1128], ["Si", 0.6667, 1.0, 0.1128], ["Si", 0.8333, 0.3333, 0.1128], ["Si", 0.0, 0.6667, 0.1128], ["Si", 0.0, 0.1667, 0.1128], ["C", 0.1667, 0.6667, 0.127], ["C", 0.3333, 0.0, 0.127], ["C", 0.1667, 0.1667, 0.127], ["C", 0.3333, 0.5, 0.127], ["C", 0.5, 0.8333, 0.127], ["C", 0.5, 0.3333, 0.127], ["C", 0.6667, 0.6667, 0.127], ["C", 0.8333, 0.0, 0.127], ["C", 0.6667, 0.1667, 0.127], ["C", 0.8333, 0.5, 0.127], ["C", 0.0, 0.8333, 0.127], ["C", 0.0, 0.3333, 0.127], ["Si", 0.1667, 0.6667, 0.1692], ["Si", 0.3333, 0.0, 0.1692], ["Si", 0.1667, 0.1667, 0.1692], ["Si", 0.3333, 0.5, 0.1692], ["Si", 0.5, 0.8333, 0.1692], ["Si", 0.5, 0.3333, 0.1692], ["Si", 0.6667, 0.6667, 0.1692], ["Si", 0.8333, 0.0, 0.1692], ["Si", 0.6667, 0.1667, 0.1692], ["Si", 0.8333, 0.5, 0.1692], ["Si", 0.0, 0.8333, 0.1692], ["Si", 0.0, 0.3333, 0.1692], ["C", 1.0, 0.5, 0.1832], ["C", 0.1667, 0.8333, 0.1832], ["C", 0.0, 0.0, 0.1832], ["C", 0.1667, 0.3333, 0.1832], ["C", 0.3333, 0.6667, 0.1832], ["C", 0.3333, 0.1667, 0.1832], ["C", 0.5, 0.5, 0.1832], ["C", 0.6667, 0.8333, 0.1832], ["C", 0.5, 1.0, 0.1832], ["C", 0.6667, 0.3333, 0.1832], ["C", 0.8333, 0.6667, 0.1832], ["C", 0.8333, 0.1667, 0.1832], ["Si", 1.0, 0.5, 0.2256], ["Si", 0.1667, 0.8333, 0.2256], ["Si", 0.0, 0.0, 0.2256], ["Si", 0.1667, 0.3333, 0.2256], ["Si", 0.3333, 0.6667, 0.2256], ["Si", 0.3333, 0.1667, 0.2256], ["Si", 0.5, 0.5, 0.2256], ["Si", 0.6667, 0.8333, 0.2256], ["Si", 0.5, 1.0, 0.2256], ["Si", 0.6667, 0.3333, 0.2256], ["Si", 0.8333, 0.6667, 0.2256], ["Si", 0.8333, 0.1667, 0.2256], ["C", 0.1667, 0.6667, 0.2398], ["C", 0.3333, 0.0, 0.2398], ["C", 0.1667, 0.1667, 0.2398], ["C", 0.3333, 0.5, 0.2398], ["C", 0.5, 0.8333, 0.2398], ["C", 0.5, 0.3333, 0.2398], ["C", 0.6667, 0.6667, 0.2398], ["C", 0.8333, 0.0, 0.2398], ["C", 0.6667, 0.1667, 0.2398], ["C", 0.8333, 0.5, 0.2398], ["C", 0.0, 0.8333, 0.2398], ["C", 0.0, 0.3333, 0.2398], ["H", 0.1667, 0.6667, 0.2637], ["H", 0.3333, 0.0, 0.2637], ["H", 0.1667, 0.1667, 0.2637], ["H", 0.3333, 0.5, 0.2637], ["H", 0.5, 0.8333, 0.2637], ["H", 0.5, 0.3333, 0.2637], ["H", 0.6667, 0.6667, 0.2637], ["H", 0.8333, 0.0, 0.2637], ["H", 0.6667, 0.1667, 0.2637], ["H", 0.8333, 0.5, 0.2637], ["H", 0.0, 0.8333, 0.2637], ["H", 0.0, 0.3333, 0.2637], ["O", 0.8193, 0.7009, 0.6526], ["O", 0.0197, 0.3095, 0.6991], ["O", 0.5788, 0.1606, 0.7957], ["O", 0.1077, 0.9654, 0.7443], ["O", 0.8258, 0.1656, 0.9614], ["O", 0.5482, 0.8317, 0.8634], ["Al", 0.9859, 0.1598, 0.6728], ["O", 0.4043, 0.9751, 0.8539], ["O", 0.6954, 0.1405, 0.8769], ["O", 0.0196, 0.0496, 0.9644], ["Al", 0.6529, 0.525, 0.8608], ["O", 0.9851, 0.6531, 0.9157], ["Al", 0.5382, 0.986, 0.879], ["O", 0.9128, 0.9792, 0.8634], ["O", 0.9371, 0.3036, 0.8067], ["Al", 0.7761, 0.3216, 0.883], ["Al", 0.4671, 0.002, 0.6859], ["O", 0.8567, 0.1753, 0.6504], ["Al", 0.9422, 0.0236, 0.9015], ["Al", 0.0518, 0.5543, 0.8942], ["Al", 0.1784, 0.1588, 0.941], ["O", 0.3655, 0.2307, 0.7522], ["O", 0.7094, 0.834, 0.8178], ["O", 0.8331, 0.4528, 0.7083], ["O", 0.9996, 0.2058, 0.9092], ["O", 0.9977, 0.4966, 0.6509], ["O", 0.1652, 0.3177, 0.6506], ["O", 0.8871, 0.7691, 0.7093], ["O", 0.5098, 0.3866, 0.8016], ["Al", 0.6223, 0.72, 0.7425], ["O", 0.1077, 0.8881, 0.8501], ["O", 0.8652, 0.6704, 0.9626], ["O", 0.3336, 0.1733, 0.6505], ["O", 0.1476, 0.4779, 0.9155], ["O", 0.9895, 0.4807, 0.965], ["O", 0.3443, 0.5227, 0.6965], ["Al", 0.8555, 0.5122, 0.9441], ["Al", 0.1612, 0.3476, 0.8919], ["Al", 0.0553, 0.4432, 0.8343], ["O", 0.5947, 0.1619, 0.704], ["O", 0.1546, 0.3483, 0.9637], ["O", 0.8688, 0.0151, 0.6981], ["Al", 0.0903, 0.8353, 0.9287], ["O", 0.1763, 0.3924, 0.8531], ["Nb", 0.8649, 0.8354, 0.8352], ["O", 0.7962, 0.4315, 0.7845], ["O", 0.2177, 0.4064, 0.7894], ["O", 0.5195, 0.9071, 0.9158], ["Al", 0.7674, 0.2516, 0.7869], ["Al", 0.4397, 0.2132, 0.784], ["O", 0.1377, 0.6536, 0.7041], ["Al", 0.2746, 0.8118, 0.7191], ["Nb", 0.2932, 0.6345, 0.7787], ["Al", 0.8698, 0.0741, 0.7355], ["O", 0.7833, 0.8951, 0.7518], ["O", 0.4482, 0.6592, 0.7564], ["Al", 0.6718, 0.9949, 0.9451], ["Al", 0.9849, 0.3308, 0.9401], ["O", 0.1171, 0.5917, 0.8089], ["O", 0.2685, 0.7717, 0.7574], ["Al", 0.5308, 0.7803, 0.8253], ["Nb", 0.3401, 0.3715, 0.6785], ["O", 0.4491, 0.6153, 0.9128], ["Al", 0.4767, 0.717, 0.6802], ["Nb", 0.6489, 0.343, 0.6908], ["Nb", 0.6075, 0.7649, 0.8982], ["Nb", 0.336, 0.398, 0.8246], ["Al", 0.2263, 0.8464, 0.8696], ["O", 0.4712, 0.4762, 0.8552], ["O", 0.6548, 0.8457, 0.9649], ["O", 0.8694, 0.3812, 0.918], ["O", 0.7, 0.632, 0.7625], ["O", 0.0793, 0.9903, 0.9157], ["O", 0.9437, 0.4284, 0.8642], ["O", 0.1645, 0.8662, 0.6505], ["O", 0.1956, 0.1703, 0.6969], ["O", 0.6674, 0.343, 0.6499], ["O", 0.5064, 0.9954, 0.964], ["Al", 0.4404, 0.9988, 0.814], ["O", 0.3504, 0.6754, 0.6507], ["O", 0.694, 0.3747, 0.9626], ["O", 0.5044, 0.3803, 0.7011], ["O", 0.8291, 0.1925, 0.7565], ["O", 0.2607, 0.88, 0.9098], ["O", 0.2739, 0.3201, 0.9167], ["O", 0.2959, 0.9718, 0.7002], ["O", 0.1842, 0.6699, 0.8692], ["O", 0.4002, 0.6081, 0.8158], ["O", 0.4497, 0.851, 0.8027], ["O", 0.4777, 0.4855, 0.6487], ["Nb", 0.9239, 0.8146, 0.7485], ["O", 0.7213, 0.7017, 0.8781], ["Al", 0.3224, 0.4898, 0.9406], ["Al", 0.1969, 0.15, 0.737], ["O", 0.3311, 0.6816, 0.9611], ["O", 0.7658, 0.9386, 0.9163], ["O", 0.1885, 0.8416, 0.9625], ["O", 0.6203, 0.7211, 0.7033], ["O", 0.2336, 0.198, 0.8287], ["Al", 0.1955, 0.0199, 0.6719], ["Al", 0.694, 0.5222, 0.7919], ["Al", 0.9896, 0.5531, 0.7792], ["O", 0.3119, 0.0389, 0.8002], ["O", 0.3148, 0.1626, 0.9631], ["O", 0.0211, 0.0196, 0.6524], ["O", 0.9744, 0.6997, 0.7703], ["O", 0.9891, 0.9325, 0.8035], ["O", 0.463, 0.4998, 0.9633], ["Al", 0.1627, 0.0146, 0.8209], ["O", 0.7638, 0.613, 0.8276], ["O", 0.4425, 0.841, 0.7026], ["Nb", 0.0085, 0.4736, 0.6919], ["O", 0.6732, 0.4006, 0.879], ["Al", 0.7861, 0.8112, 0.6803], ["Al", 0.3559, 0.852, 0.9415], ["Al", 0.0386, 0.3107, 0.7714], ["O", 0.0773, 0.4842, 0.756], ["O", 0.505, 0.014, 0.6492], ["O", 0.6525, 0.8248, 0.6531], ["O", 0.0552, 0.179, 0.7502]]}, "structure_after_r2scan": {"lattice_angstrom": [[9.228, 5.328, 0.0], [-9.228, 5.328, 0.0], [0.0, 0.0, 44.634]], "sites_fractional": [["Si", 0.0014, 0.5003, 0.6136], ["Si", 0.1663, 0.8374, 0.6147], ["Si", 0.0036, 0.0007, 0.6143], ["Si", 0.1673, 0.3311, 0.6131], ["Si", 0.3368, 0.6685, 0.615], ["Si", 0.3356, 0.1662, 0.613], ["Si", 0.4977, 0.4978, 0.6121], ["Si", 0.663, 0.8309, 0.6158], ["Si", 0.5006, 0.0008, 0.6132], ["Si", 0.6684, 0.3342, 0.6126], ["Si", 0.8315, 0.6739, 0.6166], ["Si", 0.8359, 0.1661, 0.6147], ["C", 0.1682, 0.6688, 0.6015], ["C", 0.3343, 0.0004, 0.5993], ["C", 0.1682, 0.1662, 0.5993], ["C", 0.3316, 0.4993, 0.5996], ["C", 0.5014, 0.8344, 0.6], ["C", 0.5014, 0.3329, 0.5994], ["C", 0.6641, 0.6662, 0.6004], ["C", 0.8332, 0.9972, 0.6013], ["C", 0.6699, 0.1681, 0.6001], ["C", 0.8349, 0.5048, 0.6015], ["C", 0.9988, 0.8336, 0.6002], ["C", 0.0014, 0.3338, 0.5999], ["Si", 0.1672, 0.6674, 0.5583], ["Si", 0.3331, 0.9998, 0.5575], ["Si", 0.1666, 0.1661, 0.5573], ["Si", 0.3327, 0.5, 0.5575], ["Si", 0.5005, 0.8333, 0.5579], ["Si", 0.5, 0.3328, 0.5572], ["Si", 0.6665, 0.667, 0.5579], ["Si", 0.8329, 0.9987, 0.5583], ["Si", 0.6675, 0.1668, 0.5577], ["Si", 0.8338, 0.5017, 0.5582], ["Si", 0.9993, 0.8333, 0.558], ["Si", 0.0004, 0.3333, 0.5576], ["C", 0.1667, 0.5, 0.5436], ["C", 0.3333, 0.8333, 0.5436], ["C", 0.1667, 1.0, 0.5436], ["C", 0.3333, 0.3333, 0.5436], ["C", 0.5, 0.6667, 0.5436], ["C", 0.5, 0.1667, 0.5436], ["C", 0.6667, 0.5, 0.5436], ["C", 0.8333, 0.8333, 0.5436], ["C", 0.6667, 1.0, 0.5436], ["C", 0.8333, 0.3333, 0.5436], ["C", 0.0, 0.6667, 0.5436], ["C", 0.0, 0.1667, 0.5436], ["Si", 0.1667, 0.5, 0.5011], ["Si", 0.3333, 0.8333, 0.5011], ["Si", 0.1667, 1.0, 0.5011], ["Si", 0.3333, 0.3333, 0.5011], ["Si", 0.5, 0.6667, 0.5011], ["Si", 0.5, 0.1667, 0.5011], ["Si", 0.6667, 0.5, 0.5011], ["Si", 0.8333, 0.8333, 0.5011], ["Si", 0.6667, 1.0, 0.5011], ["Si", 0.8333, 0.3333, 0.5011], ["Si", 0.0, 0.6667, 0.5011], ["Si", 0.0, 0.1667, 0.5011], ["C", 0.1667, 0.6667, 0.487], ["C", 0.3333, 0.0, 0.487], ["C", 0.1667, 0.1667, 0.487], ["C", 0.3333, 0.5, 0.487], ["C", 0.5, 0.8333, 0.487], ["C", 0.5, 0.3333, 0.487], ["C", 0.6667, 0.6667, 0.487], ["C", 0.8333, 0.0, 0.487], ["C", 0.6667, 0.1667, 0.487], ["C", 0.8333, 0.5, 0.487], ["C", 0.0, 0.8333, 0.487], ["C", 0.0, 0.3333, 0.487], ["Si", 0.1667, 0.6667, 0.4447], ["Si", 0.3333, 0.0, 0.4447], ["Si", 0.1667, 0.1667, 0.4447], ["Si", 0.3333, 0.5, 0.4447], ["Si", 0.5, 0.8333, 0.4447], ["Si", 0.5, 0.3333, 0.4447], ["Si", 0.6667, 0.6667, 0.4447], ["Si", 0.8333, 0.0, 0.4447], ["Si", 0.6667, 0.1667, 0.4447], ["Si", 0.8333, 0.5, 0.4447], ["Si", 0.0, 0.8333, 0.4447], ["Si", 0.0, 0.3333, 0.4447], ["C", 1.0, 0.5, 0.4308], ["C", 0.1667, 0.8333, 0.4308], ["C", 0.0, 0.0, 0.4308], ["C", 0.1667, 0.3333, 0.4308], ["C", 0.3333, 0.6667, 0.4308], ["C", 0.3333, 0.1667, 0.4308], ["C", 0.5, 0.5, 0.4308], ["C", 0.6667, 0.8333, 0.4308], ["C", 0.5, 1.0, 0.4308], ["C", 0.6667, 0.3333, 0.4308], ["C", 0.8333, 0.6667, 0.4308], ["C", 0.8333, 0.1667, 0.4308], ["Si", 1.0, 0.5, 0.3883], ["Si", 0.1667, 0.8333, 0.3883], ["Si", 0.0, 0.0, 0.3883], ["Si", 0.1667, 0.3333, 0.3883], ["Si", 0.3333, 0.6667, 0.3883], ["Si", 0.3333, 0.1667, 0.3883], ["Si", 0.5, 0.5, 0.3883], ["Si", 0.6667, 0.8333, 0.3883], ["Si", 0.5, 1.0, 0.3883], ["Si", 0.6667, 0.3333, 0.3883], ["Si", 0.8333, 0.6667, 0.3883], ["Si", 0.8333, 0.1667, 0.3883], ["C", 0.1667, 0.6667, 0.3742], ["C", 0.3333, 0.0, 0.3742], ["C", 0.1667, 0.1667, 0.3742], ["C", 0.3333, 0.5, 0.3742], ["C", 0.5, 0.8333, 0.3742], ["C", 0.5, 0.3333, 0.3742], ["C", 0.6667, 0.6667, 0.3742], ["C", 0.8333, 0.0, 0.3742], ["C", 0.6667, 0.1667, 0.3742], ["C", 0.8333, 0.5, 0.3742], ["C", 0.0, 0.8333, 0.3742], ["C", 0.0, 0.3333, 0.3742], ["H", 0.1667, 0.6667, 0.3502], ["H", 0.3333, 0.0, 0.3502], ["H", 0.1667, 0.1667, 0.3502], ["H", 0.3333, 0.5, 0.3502], ["H", 0.5, 0.8333, 0.3502], ["H", 0.5, 0.3333, 0.3502], ["H", 0.6667, 0.6667, 0.3502], ["H", 0.8333, 0.0, 0.3502], ["H", 0.6667, 0.1667, 0.3502], ["H", 0.8333, 0.5, 0.3502], ["H", 0.0, 0.8333, 0.3502], ["H", 0.0, 0.3333, 0.3502], ["Si", 0.9971, 0.4948, 0.0015], ["Si", 0.1677, 0.833, 1.0], ["Si", 0.0024, 0.0075, 0.9996], ["Si", 0.1635, 0.3332, 0.0017], ["Si", 0.3316, 0.666, 0.9995], ["Si", 0.3319, 0.1652, 0.9994], ["Si", 0.4932, 0.496, 0.9988], ["Si", 0.6631, 0.8282, 0.0008], ["Si", 0.4995, 0.9983, 0.0009], ["Si", 0.6678, 0.3391, 0.9984], ["Si", 0.8385, 0.6669, 0.9984], ["Si", 0.8288, 0.162, 0.0001], ["C", 0.1647, 0.6649, 0.0136], ["C", 0.3334, 0.9988, 0.0138], ["C", 0.1685, 0.1696, 0.0148], ["C", 0.3301, 0.5007, 0.0143], ["C", 0.4974, 0.8309, 0.0147], ["C", 0.4989, 0.3322, 0.013], ["C", 0.6666, 0.6624, 0.0124], ["C", 0.8311, 0.9978, 0.0139], ["C", 0.6653, 0.1679, 0.0129], ["C", 0.8343, 0.501, 0.0146], ["C", 0.0019, 0.8371, 0.0125], ["C", 0.9952, 0.3279, 0.0147], ["Si", 0.1664, 0.6664, 0.0563], ["Si", 0.3334, 0.9998, 0.0563], ["Si", 0.1674, 0.1674, 0.0566], ["Si", 0.3329, 0.5004, 0.0565], ["Si", 0.499, 0.8323, 0.0566], ["Si", 0.4999, 0.3332, 0.0557], ["Si", 0.6668, 0.6653, 0.0556], ["Si", 0.8331, 0.9998, 0.0563], ["Si", 0.6664, 0.1671, 0.056], ["Si", 0.8331, 0.5003, 0.0564], ["Si", 0.0003, 0.834, 0.0557], ["Si", 0.9986, 0.3317, 0.0569], ["C", 0.1667, 0.5, 0.0704], ["C", 0.3333, 0.8333, 0.0704], ["C", 0.1667, 1.0, 0.0704], ["C", 0.3333, 0.3333, 0.0704], ["C", 0.5, 0.6667, 0.0704], ["C", 0.5, 0.1667, 0.0704], ["C", 0.6667, 0.5, 0.0704], ["C", 0.8333, 0.8333, 0.0704], ["C", 0.6667, 1.0, 0.0704], ["C", 0.8333, 0.3333, 0.0704], ["C", 0.0, 0.6667, 0.0704], ["C", 0.0, 0.1667, 0.0704], ["Si", 0.1667, 0.5, 0.1128], ["Si", 0.3333, 0.8333, 0.1128], ["Si", 0.1667, 1.0, 0.1128], ["Si", 0.3333, 0.3333, 0.1128], ["Si", 0.5, 0.6667, 0.1128], ["Si", 0.5, 0.1667, 0.1128], ["Si", 0.6667, 0.5, 0.1128], ["Si", 0.8333, 0.8333, 0.1128], ["Si", 0.6667, 1.0, 0.1128], ["Si", 0.8333, 0.3333, 0.1128], ["Si", 0.0, 0.6667, 0.1128], ["Si", 0.0, 0.1667, 0.1128], ["C", 0.1667, 0.6667, 0.127], ["C", 0.3333, 0.0, 0.127], ["C", 0.1667, 0.1667, 0.127], ["C", 0.3333, 0.5, 0.127], ["C", 0.5, 0.8333, 0.127], ["C", 0.5, 0.3333, 0.127], ["C", 0.6667, 0.6667, 0.127], ["C", 0.8333, 0.0, 0.127], ["C", 0.6667, 0.1667, 0.127], ["C", 0.8333, 0.5, 0.127], ["C", 0.0, 0.8333, 0.127], ["C", 0.0, 0.3333, 0.127], ["Si", 0.1667, 0.6667, 0.1692], ["Si", 0.3333, 0.0, 0.1692], ["Si", 0.1667, 0.1667, 0.1692], ["Si", 0.3333, 0.5, 0.1692], ["Si", 0.5, 0.8333, 0.1692], ["Si", 0.5, 0.3333, 0.1692], ["Si", 0.6667, 0.6667, 0.1692], ["Si", 0.8333, 0.0, 0.1692], ["Si", 0.6667, 0.1667, 0.1692], ["Si", 0.8333, 0.5, 0.1692], ["Si", 0.0, 0.8333, 0.1692], ["Si", 0.0, 0.3333, 0.1692], ["C", 1.0, 0.5, 0.1832], ["C", 0.1667, 0.8333, 0.1832], ["C", 0.0, 0.0, 0.1832], ["C", 0.1667, 0.3333, 0.1832], ["C", 0.3333, 0.6667, 0.1832], ["C", 0.3333, 0.1667, 0.1832], ["C", 0.5, 0.5, 0.1832], ["C", 0.6667, 0.8333, 0.1832], ["C", 0.5, 1.0, 0.1832], ["C", 0.6667, 0.3333, 0.1832], ["C", 0.8333, 0.6667, 0.1832], ["C", 0.8333, 0.1667, 0.1832], ["Si", 1.0, 0.5, 0.2256], ["Si", 0.1667, 0.8333, 0.2256], ["Si", 0.0, 0.0, 0.2256], ["Si", 0.1667, 0.3333, 0.2256], ["Si", 0.3333, 0.6667, 0.2256], ["Si", 0.3333, 0.1667, 0.2256], ["Si", 0.5, 0.5, 0.2256], ["Si", 0.6667, 0.8333, 0.2256], ["Si", 0.5, 1.0, 0.2256], ["Si", 0.6667, 0.3333, 0.2256], ["Si", 0.8333, 0.6667, 0.2256], ["Si", 0.8333, 0.1667, 0.2256], ["C", 0.1667, 0.6667, 0.2398], ["C", 0.3333, 0.0, 0.2398], ["C", 0.1667, 0.1667, 0.2398], ["C", 0.3333, 0.5, 0.2398], ["C", 0.5, 0.8333, 0.2398], ["C", 0.5, 0.3333, 0.2398], ["C", 0.6667, 0.6667, 0.2398], ["C", 0.8333, 0.0, 0.2398], ["C", 0.6667, 0.1667, 0.2398], ["C", 0.8333, 0.5, 0.2398], ["C", 0.0, 0.8333, 0.2398], ["C", 0.0, 0.3333, 0.2398], ["H", 0.1667, 0.6667, 0.2637], ["H", 0.3333, 0.0, 0.2637], ["H", 0.1667, 0.1667, 0.2637], ["H", 0.3333, 0.5, 0.2637], ["H", 0.5, 0.8333, 0.2637], ["H", 0.5, 0.3333, 0.2637], ["H", 0.6667, 0.6667, 0.2637], ["H", 0.8333, 0.0, 0.2637], ["H", 0.6667, 0.1667, 0.2637], ["H", 0.8333, 0.5, 0.2637], ["H", 0.0, 0.8333, 0.2637], ["H", 0.0, 0.3333, 0.2637], ["O", 0.8223, 0.6967, 0.6524], ["O", 0.022, 0.298, 0.6989], ["O", 0.5805, 0.1358, 0.7975], ["O", 0.1082, 0.9454, 0.7453], ["O", 0.8226, 0.1536, 0.9613], ["O", 0.5472, 0.8035, 0.8645], ["Al", 0.9803, 0.1475, 0.6726], ["O", 0.3948, 0.9354, 0.8541], ["O", 0.6845, 0.1126, 0.8769], ["O", 0.0186, 0.0411, 0.964], ["Al", 0.6406, 0.494, 0.8618], ["O", 0.9728, 0.6307, 0.9145], ["Al", 0.531, 0.9549, 0.8793], ["O", 0.9122, 0.9467, 0.8643], ["O", 0.9469, 0.3058, 0.8066], ["Al", 0.7651, 0.2929, 0.8836], ["Al", 0.4708, 0.9913, 0.6857], ["O", 0.8546, 0.1684, 0.6506], ["Al", 0.9388, 0.0022, 0.902], ["Al", 0.0314, 0.521, 0.8952], ["Al", 0.1774, 0.1361, 0.941], ["O", 0.3682, 0.2032, 0.7528], ["O", 0.7073, 0.8028, 0.8188], ["O", 0.837, 0.441, 0.7081], ["O", 0.9927, 0.1843, 0.9085], ["O", 0.9986, 0.4897, 0.6509], ["O", 0.1671, 0.3128, 0.6507], ["O", 0.8856, 0.7543, 0.7098], ["O", 0.5048, 0.3586, 0.8023], ["Al", 0.6261, 0.6991, 0.7425], ["O", 0.1016, 0.8539, 0.8495], ["O", 0.8683, 0.6631, 0.9619], ["O", 0.3345, 0.1686, 0.6503], ["O", 0.1387, 0.4566, 0.9151], ["O", 0.9845, 0.4697, 0.9647], ["O", 0.3456, 0.5128, 0.6966], ["Al", 0.8483, 0.4965, 0.9444], ["Al", 0.1553, 0.3261, 0.8923], ["Al", 0.0686, 0.4542, 0.8379], ["O", 0.5978, 0.1516, 0.7037], ["O", 0.1506, 0.3422, 0.9641], ["O", 0.8685, 0.0015, 0.6985], ["Al", 0.0808, 0.8093, 0.9292], ["O", 0.1717, 0.3711, 0.8535], ["Nb", 0.8616, 0.8024, 0.8362], ["O", 0.7913, 0.4081, 0.7842], ["O", 0.2215, 0.3799, 0.7891], ["O", 0.5132, 0.8831, 0.9163], ["Al", 0.7701, 0.2316, 0.7886], ["Al", 0.4392, 0.186, 0.785], ["O", 0.1453, 0.6391, 0.7042], ["Al", 0.2802, 0.7994, 0.7189], ["Nb", 0.2956, 0.6137, 0.7778], ["Al", 0.8716, 0.052, 0.7366], ["O", 0.785, 0.8733, 0.7522], ["O", 0.4506, 0.6324, 0.7565], ["Al", 0.668, 0.9804, 0.9451], ["Al", 0.9815, 0.3149, 0.9411], ["O", 0.1263, 0.5832, 0.8081], ["O", 0.2809, 0.7566, 0.7568], ["Al", 0.5292, 0.7508, 0.8262], ["Nb", 0.3393, 0.3613, 0.6782], ["O", 0.4381, 0.5908, 0.9125], ["Al", 0.4801, 0.7062, 0.6797], ["Nb", 0.6507, 0.3328, 0.6909], ["Nb", 0.6037, 0.7395, 0.9002], ["Nb", 0.3244, 0.3677, 0.825], ["Al", 0.2158, 0.8082, 0.869], ["O", 0.4606, 0.444, 0.8557], ["O", 0.6535, 0.8332, 0.9647], ["O", 0.864, 0.3615, 0.9181], ["O", 0.703, 0.6112, 0.7635], ["O", 0.0773, 0.9685, 0.9161], ["O", 0.929, 0.399, 0.8642], ["O", 0.1649, 0.8611, 0.6503], ["O", 0.2005, 0.1581, 0.6975], ["O", 0.667, 0.3366, 0.6501], ["O", 0.5032, 0.9831, 0.9634], ["Al", 0.4404, 0.9706, 0.8144], ["O", 0.352, 0.6686, 0.6508], ["O", 0.6877, 0.365, 0.9625], ["O", 0.5058, 0.3696, 0.7011], ["O", 0.8331, 0.1697, 0.7588], ["O", 0.2475, 0.8395, 0.909], ["O", 0.2663, 0.299, 0.9176], ["O", 0.2987, 0.959, 0.7002], ["O", 0.1596, 0.6252, 0.8665], ["O", 0.3961, 0.5806, 0.8164], ["O", 0.4555, 0.8266, 0.803], ["O", 0.4759, 0.4787, 0.6488], ["Nb", 0.9264, 0.7895, 0.7492], ["O", 0.7108, 0.6704, 0.8796], ["Al", 0.3167, 0.4712, 0.9416], ["Al", 0.2003, 0.1296, 0.7372], ["O", 0.3274, 0.6681, 0.9614], ["O", 0.7612, 0.9204, 0.916], ["O", 0.1875, 0.8315, 0.9623], ["O", 0.6218, 0.7063, 0.7032], ["O", 0.2223, 0.1659, 0.8276], ["Al", 0.2007, 0.0138, 0.6718], ["Al", 0.6869, 0.4945, 0.7925], ["Al", 0.988, 0.5218, 0.7797], ["O", 0.3119, 0.0109, 0.801], ["O", 0.3159, 0.1507, 0.9633], ["O", 0.0217, 0.016, 0.6522], ["O", 0.9814, 0.6674, 0.766], ["O", 0.9824, 0.8913, 0.8032], ["O", 0.4608, 0.4878, 0.9635], ["Al", 0.1577, 0.9824, 0.8203], ["O", 0.7566, 0.5809, 0.8289], ["O", 0.4486, 0.8313, 0.7023], ["Nb", 0.0119, 0.4627, 0.6913], ["O", 0.6606, 0.3702, 0.8803], ["Al", 0.7873, 0.8009, 0.6803], ["Al", 0.351, 0.8327, 0.942], ["Al", 0.0411, 0.2896, 0.7722], ["O", 0.0874, 0.4652, 0.7565], ["O", 0.5039, 0.0077, 0.649], ["O", 0.6527, 0.8172, 0.6534], ["O", 0.058, 0.1592, 0.7504]]}, "definitions": "The barrier for holes is the channel's valence edge less the insulator's, and that for electrons is the insulator's conduction edge less the channel's. By our own rule, the glass's valence edge passes over one filled level for every 20 anions, which in oxides usually puts it 0.2 to 0.7 eV under the highest, and with nitrogen can put it further. Its conduction edge passes over up to as many empty levels that are spread over fewer than ten atoms.", "run_times": ["r²SCAN and HSE06 on the channel's crystal (8 atoms): 8 s on 16 vCPUs (Intel Xeon).", "melt, quench and vibrations of the glass with PET-MAD, 6 runs (119 atoms): 934 to 1,156 s each on 4 vCPUs (Intel Xeon).", "r²SCAN relaxation of the glass in the DFT code, 6 runs (119 atoms): 106 to 622 s each on 16 vCPUs (AMD EPYC, Intel Xeon).", "levels of the glass in the DFT code, once with HSE06 and twice with dielectric-dependent PBE0, 6 runs (119 atoms): 239 to 442 s each on 16 vCPUs (AMD EPYC, Intel Xeon).", "melt and quench of the insulator on the channel with PET-MAD, 10 runs (288 atoms): 848 to 2,480 s each on 16 vCPUs (AMD EPYC, Intel Xeon).", "r²SCAN relaxation of the stack in the DFT code, 10 runs (384 atoms): 169 to 578 s each on 16 vCPUs (Intel Xeon)."]}